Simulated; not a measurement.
{"formula": "CaScPt2Ga", "space_group": "I-4m2", "property": "relaxed structure and formation energy", "method": {"name": "r²SCAN", "program": "our DFT code", "known_error": "On alloys and other crystals with few anions or none in our tests, it missed measured formation enthalpies by 0.05 eV per atom and volumes by 1.5% on average. Its competing phases and elements may have used any of our builds. Put on one zero, their energies agreed within 0.13 meV per atom in nine of ten, but about one magnetic run in fifty ended in another state."}, "notes": ["A learned potential took the relaxation's first steps, and DFT finished it. No distortion of lower symmetry was looked for, except any that an order of spins or orbitals brings, so the crystal may be unstable against one.", "The values with spin–orbit coupling rest on a further run, with no atom moved. All the others leave it out. In our tests on six compounds, our DFT code and VASP differed by 0.01 eV per atom on average in the coupling's effect on the formation energy.", "The hull is built from a list of measured and predicted phases of these elements, in the same method. Most of those were relaxed by a learned potential and then loosely by DFT, which in a few left the potential's cell as it was.", "In our tests the cohesive energies of 22 transition metals missed by 0.4 eV per atom on average, and a compound carries its elements' errors in proportion.", "The states at the Fermi level are averaged over about 0.1 eV.", "The formation energy is relative to fcc Ca, hcp Sc (ferromagnetic in r²SCAN, unlike the real metal; the moments lower that metal by about 40 meV per Sc atom), fcc Pt and α-Ga.", "Our list of phases has no other structure of this formula, so none was compared."], "values": {"formation_energy_eV_per_atom": -1.067, "energy_above_hull_meV_per_atom": 69, "cohesive_energy_eV_per_atom": 5.13, "band_gap_eV": 0.0, "states_at_fermi_level_per_eV_per_atom": 0.48, "unenhanced_sommerfeld_coefficient_mJ_per_K2_per_mol_of_atoms": 1.12, "density_g_per_cm3": 8.94, "volume_Å3_per_atom": 20.25, "magnetic_order": "none", "formation_energy_with_spin_orbit_eV_per_atom": -1.051, "band_gap_with_spin_orbit_eV": 0.0, "states_at_fermi_level_with_spin_orbit_per_eV_per_atom": 0.44, "dimensions_of_bonding": 3, "is_polar": false, "nearest_neighbours_Å": {"Pt–Pt": 2.63, "Pt–Ga": 2.64, "Sc–Pt": 2.64, "Ca–Pt": 3.2}, "neighbours": {"Ca": "8 Pt at 3.20 Å, 4 Sc at 3.62 Å and 4 Ga at 3.62 Å", "Sc": "4 Pt at 2.64 Å, 4 Ga at 2.92 Å and 4 Ca at 3.62 Å", "Pt": "1 Pt at 2.63 Å, 2 Sc at 2.64 Å, 2 Ga at 2.64 Å and 4 Ca at 3.20 Å", "Ga": "4 Pt at 2.64 Å, 4 Sc at 2.92 Å and 4 Ca at 3.62 Å"}, "lowest_mixture_of_other_formulas": [{"formula": "Ca2Pt2Ga", "space_group": "C2/c", "share_of_atoms": 0.5, "formation_energy_eV_per_atom": -1.052, "structure_is_from": "the Materials Project"}, {"formula": "ScPtGa", "space_group": "Pnma", "share_of_atoms": 0.3, "formation_energy_eV_per_atom": -1.152, "structure_is_from": "the Materials Project"}, {"formula": "ScPt", "space_group": "Cmcm", "share_of_atoms": 0.2, "formation_energy_eV_per_atom": -1.32, "structure_is_from": "OQMD"}], "energy_above_that_mixture_meV_per_atom": 69}, "structure": {"cell": {"a": 4.129, "c": 11.876}, "sites": [["Ca", "2a", 0, 0, 0], ["Sc", "2c", 0, 0.5, 0.25], ["Pt", "4e", 0, 0, 0.3891], ["Ga", "2d", 0, 0.5, 0.75]], "relaxed_in": "r²SCAN", "before_relaxation": {"source": "a calculated one from the Alexandria database", "space_group": "I-4m2", "cell": {"a": 4.149, "c": 11.995}, "sites": [["Ca", "2a", 0, 0, 0], ["Sc", "2c", 0, 0.5, 0.25], ["Pt", "4e", 0, 0, 0.389], ["Ga", "2d", 0, 0.5, 0.75]]}}, "notes_on_the_results": {"notes": ["The ScPt in the mixture lies 15 meV per atom below a measured form, which is in space group Pm-3m (COD 1523662).", "No lower state came from starting with parallel or opposed spins."]}, "run_times": {"relaxation_and_ground_state": ["The learned potential PET-MAD, first guess at the structure, which DFT may not use (5 atoms): 16 s on 4 vCPUs (Intel Xeon).", "Our DFT code, r²SCAN single point, 8 runs: from 6 s (5 atoms, 288 k-points, light settings) to 33 s (10 atoms, 144 k-points, spin-polarised, light settings) on 4 vCPUs (AMD EPYC), summing to 2.1 min.", "Our DFT code, r²SCAN single point (10 atoms, 144 k-points, spin-polarised, light settings): 13 s on 16 vCPUs (AMD EPYC).", "Our DFT code, r²SCAN relaxation, 2 runs (5 atoms): 17 s (400 k-points, 5 steps) and 26 s (864 k-points, 4 steps) on 4 vCPUs (AMD EPYC).", "Our DFT code, r²SCAN single point with band energies (5 atoms, 512 k-points, bands at 187 k-points): 27 s on 4 vCPUs (AMD EPYC).", "Our DFT code, r²SCAN single point with density of states (5 atoms, 243 k-points, 1,944-point k-mesh for the density of states): 17 s on 4 vCPUs (AMD EPYC).", "Our DFT code, r²SCAN+SOC single point with density of states (5 atoms, 243 k-points, 1,944-point k-mesh for the density of states): 20 s on 16 vCPUs (AMD EPYC).", "Together these used 24 vCPU-minutes."]}}